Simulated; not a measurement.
{"formula": "AcCd5", "space_group": "P6/mmm", "property": "orbital make-up of the electronic states", "method": {"name": "r²SCAN, with Löwdin's projections of the states", "program": "our DFT code", "known_error": "In our tests on 61 crystals, our DFT code and VASP agreed within 0.05 eV on a centre and 1 point on a share nine times in ten, but another choice of orbitals often changes a share by 10 to 60% of itself, and typically moves a centre by 0.1 eV, or by 0.3 for an early metal's d and 0.7 for a metal's p."}, "notes": ["Our DFT code projects the states on free atoms' orbitals, made orthogonal by Löwdin's method, and our own script averages over energy, so counts and shares are approximate.", "A shell's centre is the mean energy of the middle 80% of its filled states, over all its element's atoms, and its marks are the means around their 10% and 90% points. Its count includes its share of the bonds, so a formally empty shell has one too.", "In our tests against measurement (in arXiv:1505.05245 and arXiv:2007.11150), r²SCAN put the d states of Zn and Cd 1.6 to 3.2 eV too high.", "Energies are from the Fermi level, and states are counted down to −12 eV, or −17 for Ac 6d and Cd 4d. A shell may have gaps between its marks, so its centre is a mean and needn't be a level. Weight in a distant band can pull a mark far out, and the centre too.", "Densities of states are of both spins, and are converged to about 5%, except beside narrow peaks and in dips. Those at the Fermi level are averaged over about 0.1 eV, so beside a steep edge they take in its tail.", "The d shell of Ac is wide enough to take in part of the neighbours' states, so its weight in the filled states and at the Fermi level can be too high.", "The f shell of Ac is empty in the free atom, so its count is mixed in from other states, and its weight in the filled states and at the Fermi level depends much on the projection.", "The values leave out spin–orbit coupling."], "caution": "Some of these results are doubtful; see the notes after them.", "values": {"filled_shells": {"Ac 6d": {"electrons_per_atom": 3.1, "centre_eV": -1.97, "lower_mark_eV": -6.2, "upper_mark_eV": -0.3}, "Ac 5f": {"electrons_per_atom": 0.5, "centre_eV": -2.46, "lower_mark_eV": -7.4, "upper_mark_eV": -0.3}, "Cd 4d": {"electrons_per_atom": 10.0, "centre_eV": -9.36, "lower_mark_eV": -10.0, "upper_mark_eV": -8.8}}, "states_at_the_fermi_level_per_eV_per_atom": 0.36, "mean_states_per_eV_per_atom_in_ranges_from_the_fermi_level": {"−1.5 to 0 eV": 0.43, "−0.3 to 0 eV": 0.38, "0 to 0.3 eV": 0.38, "0 to 1.5 eV": 0.39}, "shares_at_the_fermi_level_percent": {"Ac 6d": 41, "Ac 5f": 7, "Cd 4d": 1, "the rest": 51}, "states_at_the_fermi_level_per_eV_per_atom_of_its_element": {"Ac 6d": 0.89, "Ac 5f": 0.15, "Cd 4d": 0.006}}, "structure": {"cell": {"a": 6.05, "c": 4.764}, "sites": [["Ac", "1a", 0, 0, 0], ["Cd", "2c", "1/3", "2/3", 0], ["Cd", "3g", 0.5, 0, 0.5]], "relaxed_in": "r²SCAN", "starting_structure": "a calculated one from the Open Quantum Materials Database"}, "ground_state": {"method": "r²SCAN", "program": "our DFT code", "energy_above_hull_meV_per_atom": 12, "magnetic_order": "none"}, "notes_on_the_results": {"notes": ["Within 1.5 eV of the Fermi level the density of states, per eV and atom and averaged over about 0.1 eV, is highest (0.59) at +1.05 eV. Within 1.5 eV of the Fermi level it is lowest (0.31) at +0.60 eV.", "The rest of the states lies in shells that aren't named, such as most elements' outer s, or in no orbital, as between the atoms. At the Fermi level it is so large that the named shells are a poor description. Most metals' empty p shells aren't projected on, so their neighbours' counts and shares take in part of that weight.", "The remaining notes are on the crystal's structure and ground state.", "The crystal's relaxation began in space group P-62m with 6 atoms in the primitive cell, and ended within 0.03 Å of the higher symmetry of space group P6/mmm."]}, "run_times": {"this_property": ["Our DFT code, r²SCAN single point with density of states (6 atoms, 392 k-points, 2,366-point k-mesh for the density of states): 44 s on 4 vCPUs (AMD EPYC)."]}}